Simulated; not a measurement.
{"formula": "LaPtAu", "space_group": "Pmma", "property": "plasma frequency and Fermi velocity", "method": {"name": "r²SCAN", "program": "The DFT code and BoltzTraP2 26.3.1", "known_error": "In our tests on 28 metals, its plasma frequencies missed the measured ones by 13% in the median and were mostly too high, most of all in the magnets Fe and FeSn, at 1.7 and 2.6 times the measured."}, "notes": ["BoltzTraP2 interpolated the bands from 243 irreducible k-points. The sums over the Fermi surface are at 300 K, without spin–orbit coupling. The plasma frequency is Drude's, unscreened. All electrons are taken to have one mean free path λ, which isn't calculated. Correlations that make electrons heavier are left out."], "caution": "The crystal's structure or ground state is in some doubt; see the notes after the results.", "structure": {"cell": {"a": 13.365, "b": 3.955, "c": 7.761}, "sites": [["La", "2e", 0.25, 0, 0.1839], ["La", "4i", 0.0553, 0, 0.7542], ["Pt", "2e", 0.25, 0, 0.5624], ["Pt", "4j", 0.0937, 0.5, 0.0703], ["Au", "2f", 0.25, 0.5, 0.8226], ["Au", "4j", 0.1096, 0.5, 0.438]], "relaxed_in": "r²SCAN", "starting_structure": "a calculated one from the Alexandria database"}, "values": {"plasma_frequency_eV": 3.29, "rms_fermi_velocity_1e5_m_per_s": 4.95, "resistivity_times_mean_free_path_1e-16_ohm_m2": 23.6, "lowest_plasma_frequency_eV": 3.22, "highest_plasma_frequency_eV": 3.4, "resistivity_times_mean_free_path_along_best_axis_1e-16_ohm_m2": 22.2, "resistivity_times_mean_free_path_along_worst_axis_1e-16_ohm_m2": 25.4}, "ground_state": {"method": "r²SCAN", "program": "dft", "energy_above_hull_meV_per_atom": 23, "magnetic_order": "none"}, "notes_on_the_results": {"notes": ["The plasma frequency is 3.40 eV along b, 3.25 along c and 3.22 along a, with a root mean square of 3.29. On their own k-mesh, these sums have 0.38 states per eV and atom at the Fermi level.", "The resistivity times λ is 22.2 × 10⁻¹⁶ Ω m² along b, 23.2 along c and 25.4 along a, with a harmonic mean of 23.6.", "The remaining notes are on the crystal's structure and ground state.", "The crystal lies 23 meV per atom above another structure of this formula, one from our own calculations in space group Pnma."]}, "run_times": {"this_property": ["r²SCAN single point with band energies, 5 runs (18 atoms, 112 k-points): from 24 s (bands at 243 k-points) to 2.6 min (bands at 320 k-points) on 16 vCPUs, summing to 5.0 min.", "BoltzTraP2, band interpolation and Boltzmann transport, 3 runs (18 atoms): from 3 s (11 bands, 42 irreducible k-points) to 3 s (12 bands, 243 irreducible k-points) on 4 vCPUs (Intel Xeon), summing to 9 s.", "Together these used 80 vCPU-minutes."]}}